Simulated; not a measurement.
{"material": "amorphous SiO₂/largely crystalline HfO₂ with an oxide layer of 50% La and 50% Nb, at 10.9×10¹⁴ cations/cm²", "family": "thinner and thicker dipole layers between amorphous silica and largely crystalline hafnia", "design": {"dopant": "La", "codopant": "Nb", "share": 50, "cations": 12}, "added_cations_1e14_per_cm2": {"La": 5.44, "Nb": 5.44}, "method": "Learned potentials made this structure. NEP89 quenched the two films, and PET-MAD relaxed them, and then, with every mass set to 25 u, melted the middle of the stack at 5000 K, held it at 3200 K for 4.5 ps, cooled it to 1400 K in 9 ps and then to 100 K, and relaxed it. r²SCAN at 500 eV (PAW, Γ point, dipole correction) then relaxed it for up to 12 steps, towards 0.12 eV/Å. Atoms tagged 0 stayed where the potentials put them, and those tagged 2 moved as one body. The undoped stacks' and crystalline oxides' values were calculated beforehand in the DFT code, with the same PAW files. A threshold shift is the vacuum step of a blank, which is the same stack with a layer of HfO₂, less this stack's. The blank's layer has as many cations as this one. What HSE06 adds to the blank is taken from a blank with eight. No cell was tested for whether bonds still join the silica to the hafnia.", "check_against_measurements": "At this dose the method failed its check. With La, Al and Y, mean shifts from the blank were 0.37 V off, where predicting no shift gives 0.29, though the three came out in the measured order. From the stack with no layer, which wasn't the check's zero, they were 0.20 V off. The measured values were interpolated or scaled from other doses, and the other elements and quantities are unchecked at this one. Measured with La alone, in other stacks: −55 mV for each 10¹⁴/cm² (Suarez-Segovia et al., IEEE Electron Device Letters), and −0.35 V from a cap of unknown dose (Sato et al., VLSI Symposium 2008). No measured shift was compared for Nb.", "limits": "There is no silicon channel, gate metal or fixed charge, and the layer was put at the interface by hand. The potentials have no explicit long-range electrostatics. PET-MAD's energies favour large dipoles more than r²SCAN's do, so it probably exaggerates differences between layers. The slab's free faces can set its gap. The melt's height is fixed by an assumed volume for each oxide, which the added thickness mostly repeats.", "note": "This is one small glass. Its step scatters from glass to glass by 0.6 to 1.2 V, depending on the layer, so only the mean of many is a prediction. A state's shares are as the DFT code divides it among the atoms, and another division would give other shares.", "zero_of_the_shifts": "The blank only adds HfO₂ to HfO₂, which should shift nothing, yet its vacuum step lies 0.41 ± 0.05 V from that of the stack with no layer, for an unknown cause. So the zero of these shifts is unsure by about that much, and those from the blank were mostly more negative than the measured ones.", "threshold_shift_of_all_cells_V": {"mean": -0.447, "standard_error": 0.075, "cells": 128, "mean_from_the_stack_with_no_layer": -0.037}, "r2SCAN": {"vacuum_step_hafnia_less_silica_eV": -1.664, "slab_gap_eV": 2.909, "highest_filled_state_shares": {"O": 0.94, "Si": 0.02, "Hf": 0.0, "Nb": 0.01, "La": 0.03}, "lowest_empty_state_shares": {"O": 0.31, "Si": 0.0, "Hf": 0.03, "Nb": 0.65, "La": 0.02}, "threshold_shift_V": -0.275, "largest_force_left_eV_per_angstrom": 0.576, "dopants": {"La": {"effective_coordination_number": 5.47, "oxygen_bond_angstrom": 2.446, "share_of_its_oxygens_on_Si": 0.41, "share_of_its_oxygens_on_Hf": 0.3}, "Nb": {"effective_coordination_number": 4.56, "oxygen_bond_angstrom": 1.92, "share_of_its_oxygens_on_Si": 0.08, "share_of_its_oxygens_on_Hf": 0.48}}, "Si_O_Si_bridges": 44, "oxygens_on_one_Si": 9, "O_O_bonds": 0}, "structure_from_the_learned_potentials": {"cell_angstrom": [10.5, 10.5, 31.0], "elements": "O O Si O O O O Si O O O Si O O O Si O Si Si O O O O O O O Si O Si Si O O O Si O O Si O Si O Si O O O O Si O O Si O Si O O O O Si O O Si O O Si Si O O Si Si O Si Si O O O Hf O Hf O Hf Hf Hf Hf Hf O O O O O Hf O O O O O O O Hf O Hf O Hf O Hf O O Hf O Hf O Hf O O O Hf O O O O Hf O O O O O Hf O Hf Hf O O O Hf O Hf O O O O Hf O Hf O O O O Nb Nb O O O O La O O La O La O O O La O Nb O O Nb La O O O O Nb O O O O O Nb La O O", "tags": "011101100111100111110100110110010101000001100110000011000111101100001101111222121222221211121211222122211122121111222122121211211211111122222121111111111111111111111111111111111111", "positions_angstrom": [[8.967, 6.445, 8.179], [5.106, 5.805, 16.917], [2.253, 3.15, 11.735], [5.175, 6.82, 9.702], [9.405, 0.626, 8.065], [9.829, 5.734, 13.109], [9.414, 4.939, 10.41], [9.169, 3.607, 6.31], [5.308, 5.463, 5.351], [3.021, 4.464, 12.462], [1.723, 6.063, 14.238], [7.75, 8.956, 11.16], [3.736, 7.916, 11.545], [7.286, 8.563, 7.943], [1.901, 3.538, 7.592], [10.495, 9.859, 12.076], [7.931, 10.196, 10.123], [2.038, 4.344, 8.977], [9.419, 10.301, 9.438], [2.684, 9.414, 9.565], [4.008, 9.13, 7.432], [3.611, 4.783, 9.18], [6.119, 5.39, 7.784], [0.86, 5.498, 8.852], [3.764, 0.032, 11.548], [4.033, 0.613, 17.681], [3.455, 10.267, 8.427], [8.55, 3.528, 12.506], [2.858, 9.227, 11.158], [6.698, 5.622, 6.232], [3.082, 10.198, 5.27], [0.164, 0.122, 13.454], [2.336, 0.606, 7.603], [0.159, 5.628, 14.52], [7.866, 4.524, 5.885], [2.108, 1.914, 12.87], [9.377, 0.523, 6.438], [7.292, 7.122, 5.876], [1.704, 3.716, 5.989], [3.676, 7.601, 5.136], [1.979, 0.696, 6.009], [10.377, 0.261, 10.672], [6.188, 8.805, 11.596], [3.804, 6.419, 7.316], [4.608, 0.813, 8.95], [5.784, 6.473, 13.892], [3.718, 2.542, 11.06], [8.884, 2.026, 5.986], [8.414, 7.812, 8.853], [9.402, 3.874, 7.895], [4.685, 5.792, 8.507], [0.396, 0.261, 5.861], [1.644, 3.414, 10.209], [4.166, 6.287, 14.164], [2.661, 4.949, 5.426], [9.754, 5.168, 8.8], [0.123, 4.007, 5.628], [0.573, 3.663, 12.306], [3.021, 5.144, 13.904], [5.831, 6.375, 12.257], [7.882, 7.536, 10.341], [7.172, 8.71, 6.309], [9.713, 4.511, 11.962], [6.021, 1.499, 11.213], [8.358, 9.813, 5.94], [4.127, 9.036, 5.815], [3.829, 6.07, 5.733], [2.122, 2.226, 5.433], [5.254, 7.465, 11.193], [4.562, 1.231, 10.642], [5.762, 9.239, 5.643], [9.74, 8.762, 8.989], [3.154, 9.536, 14.738], [7.297, 3.148, 20.588], [9.003, 4.401, 20.305], [3.807, 9.392, 24.329], [0.306, 5.511, 25.809], [2.054, 1.556, 25.432], [3.793, 8.395, 20.244], [7.303, 4.148, 24.339], [5.524, 5.817, 21.728], [2.056, 6.808, 25.437], [9.046, 5.559, 23.857], [7.308, 7.956, 25.864], [9.043, 0.308, 23.846], [0.305, 7.954, 25.86], [10.475, 6.725, 18.764], [0.305, 4.145, 24.334], [7.241, 1.649, 21.936], [3.788, 9.681, 22.083], [3.77, 1.722, 21.902], [5.558, 8.278, 24.048], [7.545, 6.992, 21.53], [2.054, 5.558, 23.854], [0.301, 9.67, 22.082], [0.35, 5.363, 17.42], [7.303, 2.703, 25.862], [7.305, 9.394, 24.329], [9.052, 3.032, 24.045], [9.093, 5.696, 21.813], [9.054, 8.278, 24.045], [0.304, 9.393, 24.33], [7.3, 0.261, 25.803], [0.296, 4.435, 22.213], [0.453, 8.285, 20.004], [8.966, 9.519, 20.129], [9.051, 1.558, 25.431], [5.553, 3.032, 24.048], [2.003, 0.505, 21.71], [5.556, 5.56, 23.855], [1.927, 1.421, 15.707], [8.807, 4.883, 17.377], [0.281, 3.17, 20.517], [2.018, 9.761, 20.054], [3.807, 0.258, 25.802], [2.057, 3.029, 24.042], [0.305, 2.702, 25.854], [9.1, 0.474, 21.695], [5.552, 0.309, 23.844], [3.806, 7.953, 25.859], [7.29, 4.475, 22.237], [2.055, 8.279, 24.045], [5.567, 7.237, 20.157], [5.557, 6.807, 25.442], [3.709, 8.387, 18.247], [3.725, 3.232, 20.503], [5.553, 1.554, 25.432], [0.232, 3.409, 18.299], [3.791, 4.47, 22.196], [0.297, 0.261, 25.802], [5.474, 0.553, 21.738], [0.123, 6.962, 21.599], [2.06, 5.882, 21.728], [0.304, 1.702, 21.98], [5.538, 4.365, 20.363], [2.02, 4.438, 20.33], [7.302, 5.512, 25.819], [9.054, 6.809, 25.441], [3.802, 2.701, 25.861], [3.805, 4.145, 24.336], [2.052, 0.306, 23.849], [5.469, 1.848, 20.004], [3.805, 5.511, 25.811], [3.833, 6.954, 21.906], [4.037, 4.338, 16.841], [8.826, 2.956, 17.581], [5.604, 9.724, 20.167], [9.031, 9.035, 12.175], [7.282, 9.618, 22.103], [9.075, 1.907, 20.188], [9.97, 2.183, 14.048], [10.142, 6.595, 15.753], [8.464, 9.104, 16.184], [6.347, 2.878, 12.927], [9.608, 1.039, 17.634], [6.522, 10.311, 14.959], [0.213, 4.215, 15.318], [0.143, 9.257, 18.095], [2.405, 5.474, 17.108], [7.655, 6.614, 16.34], [6.124, 7.855, 14.712], [5.491, 1.64, 17.965], [1.964, 1.902, 20.074], [6.723, 5.34, 14.522], [8.836, 9.793, 17.813], [3.39, 7.675, 16.267], [1.402, 9.031, 11.843], [5.386, 2.852, 16.526], [3.402, 4.022, 15.032], [7.616, 1.171, 13.784], [2.924, 0.82, 14.264], [8.422, 2.627, 15.899], [2.15, 7.215, 20.163], [7.595, 8.254, 18.53], [4.706, 1.325, 14.276], [6.872, 0.419, 17.481], [7.074, 8.488, 20.359], [1.666, 0.79, 17.957], [3.79, 3.273, 18.425], [7.201, 2.97, 18.519]]}, "structure_after_r2SCAN": {"cell_angstrom": [10.5, 10.5, 31.0], "elements": "O O Si O O O O Si O O O Si O O O Si O Si Si O O O O O O O Si O Si Si O O O Si O O Si O Si O Si O O O O Si O O Si O Si O O O O Si O O Si O O Si Si O O Si Si O Si Si O O O Hf O Hf O Hf Hf Hf Hf Hf O O O O O Hf O O O O O O O Hf O Hf O Hf O Hf O O Hf O Hf O Hf O O O Hf O O O O Hf O O O O O Hf O Hf Hf O O O Hf O Hf O O O O Hf O Hf O O O O Nb Nb O O O O La O O La O La O O O La O Nb O O Nb La O O O O Nb O O O O O Nb La O O", "tags": "011101100111100111110100110110010101000001100110000011000111101100001101111222121222221211121211222122211122121111222122121211211211111122222121111111111111111111111111111111111111", "positions_angstrom": [[8.967, 6.445, 8.179], [4.59, 6.012, 16.637], [2.092, 3.17, 11.597], [5.146, 6.91, 9.596], [9.405, 0.626, 8.065], [9.438, 5.801, 12.962], [9.291, 4.95, 10.342], [9.169, 3.607, 6.31], [5.308, 5.463, 5.351], [2.814, 4.546, 12.212], [1.341, 6.186, 13.948], [7.731, 8.937, 11.084], [3.662, 7.931, 11.495], [7.286, 8.563, 7.943], [1.901, 3.538, 7.592], [10.428, 9.833, 12.052], [7.877, 10.195, 10.079], [2.023, 4.351, 8.958], [9.391, 10.32, 9.435], [2.639, 9.408, 9.529], [4.008, 9.13, 7.432], [3.594, 4.803, 9.202], [6.119, 5.39, 7.784], [0.86, 5.498, 8.852], [3.556, 0.012, 11.575], [3.569, 0.782, 17.303], [3.455, 10.267, 8.427], [8.348, 3.498, 12.385], [2.711, 9.189, 11.118], [6.698, 5.622, 6.232], [3.082, 10.198, 5.27], [0.204, 0.083, 13.417], [2.336, 0.606, 7.603], [-0.204, 5.739, 14.347], [7.866, 4.524, 5.885], [1.854, 1.918, 12.623], [9.377, 0.523, 6.438], [7.292, 7.122, 5.876], [1.704, 3.716, 5.989], [3.676, 7.601, 5.136], [1.979, 0.696, 6.009], [10.31, 0.284, 10.688], [6.131, 8.788, 11.477], [3.804, 6.419, 7.316], [4.608, 0.813, 8.95], [5.431, 6.433, 13.741], [3.623, 2.546, 10.962], [8.884, 2.026, 5.986], [8.414, 7.812, 8.853], [9.402, 3.874, 7.895], [4.685, 5.792, 8.507], [0.396, 0.261, 5.861], [1.509, 3.351, 10.088], [3.808, 6.338, 13.889], [2.661, 4.949, 5.426], [9.754, 5.168, 8.8], [0.123, 4.007, 5.628], [0.39, 3.76, 12.25], [2.623, 5.245, 13.638], [5.675, 6.322, 12.127], [7.863, 7.509, 10.329], [7.172, 8.71, 6.309], [9.501, 4.524, 11.892], [5.796, 1.241, 11.581], [8.358, 9.813, 5.94], [4.127, 9.036, 5.815], [3.829, 6.07, 5.733], [2.122, 2.226, 5.433], [5.146, 7.442, 11.098], [4.452, 1.206, 10.697], [5.762, 9.239, 5.643], [9.725, 8.77, 9.032], [2.946, 9.529, 14.361], [6.652, 3.396, 20.188], [8.366, 4.61, 19.933], [3.135, 9.624, 23.922], [-0.366, 5.742, 25.402], [1.382, 1.787, 25.025], [3.121, 8.62, 19.893], [6.63, 4.38, 23.932], [4.87, 6.065, 21.308], [1.383, 7.039, 25.03], [8.373, 5.79, 23.45], [6.635, 8.187, 25.456], [8.371, 0.539, 23.438], [-0.367, 8.185, 25.452], [9.805, 6.941, 18.467], [-0.367, 4.376, 23.927], [6.617, 1.878, 21.538], [3.142, 9.899, 21.7], [3.133, 1.942, 21.532], [4.886, 8.509, 23.641], [6.888, 7.215, 21.082], [1.382, 5.789, 23.446], [-0.356, 9.889, 21.701], [-0.128, 5.528, 17.23], [6.63, 2.934, 25.454], [6.632, 9.626, 23.922], [8.379, 3.263, 23.638], [8.443, 5.934, 21.407], [8.382, 8.509, 23.638], [-0.368, 9.624, 23.923], [6.627, 0.492, 25.396], [-0.353, 4.653, 21.814], [-0.222, 8.552, 19.648], [8.276, 9.725, 19.821], [8.378, 1.789, 25.024], [4.881, 3.263, 23.64], [1.354, 0.75, 21.333], [4.884, 5.791, 23.448], [1.499, 1.457, 15.422], [8.344, 5.091, 17.047], [-0.375, 3.372, 20.127], [1.372, 10.016, 19.714], [3.134, 0.49, 25.395], [1.384, 3.26, 23.635], [-0.367, 2.933, 25.447], [8.423, 0.701, 21.284], [4.88, 0.54, 23.436], [3.133, 8.184, 25.452], [6.621, 4.711, 21.835], [1.383, 8.51, 23.638], [4.885, 7.48, 19.744], [4.884, 7.038, 25.034], [2.904, 8.703, 17.896], [3.072, 3.453, 20.147], [4.881, 1.785, 25.025], [-0.374, 3.576, 17.994], [3.123, 4.692, 21.802], [-0.375, 0.492, 25.394], [4.845, 0.77, 21.341], [-0.537, 7.188, 21.265], [1.378, 6.117, 21.325], [-0.374, 1.913, 21.581], [4.874, 4.613, 19.961], [1.366, 4.692, 19.892], [6.63, 5.743, 25.412], [8.382, 7.04, 25.034], [3.13, 2.932, 25.454], [3.133, 4.376, 23.929], [1.38, 0.537, 23.442], [4.861, 2.102, 19.666], [3.133, 5.742, 25.404], [3.17, 7.164, 21.516], [3.531, 4.533, 16.551], [8.213, 3.166, 17.181], [4.945, 9.966, 19.749], [8.936, 9.068, 12.172], [6.57, 9.837, 21.722], [8.433, 2.089, 19.715], [9.713, 2.173, 14.025], [9.819, 6.772, 15.534], [7.842, 9.399, 15.757], [6.264, 3.071, 13.204], [9.156, 1.339, 16.872], [5.893, 10.213, 13.659], [-0.175, 4.338, 15.166], [-0.53, 9.587, 17.844], [1.916, 5.651, 16.863], [7.292, 6.906, 16.161], [5.778, 7.86, 14.445], [4.92, 1.888, 17.649], [1.344, 2.14, 19.728], [6.286, 5.286, 14.422], [8.174, 10.187, 17.321], [2.951, 7.81, 15.956], [1.248, 8.911, 11.734], [4.868, 3.073, 16.188], [2.858, 4.124, 14.79], [7.495, 1.17, 13.751], [2.549, 0.819, 14.037], [7.745, 3.091, 15.463], [1.46, 7.491, 19.826], [6.993, 8.488, 18.133], [4.303, 1.419, 14.093], [6.533, 0.786, 17.566], [6.423, 8.736, 19.934], [1.132, 0.902, 17.643], [3.242, 3.397, 18.072], [6.597, 3.366, 18.139]]}, "run_times": ["melt and quench of 2 cells with the learned potential PET-MAD, 64 runs (180 atoms): 2,250 to 5,180 s each on 4 vCPUs (AMD EPYC, Intel Xeon).", "r²SCAN relaxation, 128 runs (180 atoms): 137 to 967 s each on 16 vCPUs (AMD EPYC, Intel Xeon).", "HSE06 single point, 4 runs (180 atoms): 591 to 1,078 s each on 16 vCPUs (AMD EPYC, Intel Xeon)."]}